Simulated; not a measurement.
{"formula": "Ba7Zr(BO3)6", "space_group": "R-3", "property": "point defect", "of": {"defect": "interstitial H"}, "method": {"name": "HSE06 supercell at one k-point, with the atoms held where r²SCAN left them after a search in PBEsol, and corrected for its size", "program": "VASP 6.6.1, with our DFT code for the band gap and the permittivities, and pydefect 0.10.1 for the correction", "known_error": "Hydrogen's levels were 0.09 eV from measured ones on average in eight semiconductors, though in wide gaps it came out deep where a shallow state is also seen."}, "notes": ["Charges from +1 to −1 were calculated, in a supercell of 64 atoms whose images lie 10.0 Å apart. There, at one mean-value k-point, away from Γ, VASP relaxed eleven defect structures with PBEsol, and then, with r²SCAN, the best at each charge that the defect held. A relaxation stops, often at its first step in the second functional, once it is predicted to gain under 4 meV more in the first or 8 meV in the second, and that gain is counted. One that runs out of steps may have up to 50 meV left. The size correction (after Kumagai and Oba) uses a static permittivity of 12.1 to 12.5 by axis.", "Only its likeliest places were calculated, so a lower one may have been missed. Only the nearest neighbours are listed, so longer bonds may be left out.", "The remaining notes are on the crystal's structure and ground state.", "The gap in r²SCAN is typically 20 to 30% too narrow, by our tests."], "caution": "Some of these results are doubtful; see the notes after them.", "structure": {"cell": {"a": 13.146, "c": 9.697}, "sites": [["Ba", "3a", 0, 0, 0], ["Ba", "18f", 0.0396, 0.4667, 0.309], ["Zr", "3b", 0, 0, 0.5], ["B", "18f", 0.0583, 0.1952, 0.248], ["O", "18f", -0.0032, 0.7459, 0.7961], ["O", "18f", 0.0382, 0.1495, 0.3839], ["O", "18f", 0.0443, 0.8656, 0.1677]], "relaxed_in": "r²SCAN", "starting_structure": "a guess, made by putting other elements into another crystal's structure, and relaxing or resizing it with learned potentials"}, "values": {"host_band_gap_eV": 5.74, "stable_charges": [1, -1], "transition_levels": [{"charges": "+1/-1", "above_valence_band_eV": 3.43, "below_conduction_band_eV": 2.31}]}, "ground_state": {"method": "r²SCAN", "program": "our DFT code", "energy_above_hull_meV_per_atom": 0, "magnetic_order": "none"}, "notes_on_the_results": {"notes": ["VASP then ran HSE06 on three of the defect's structures and on the perfect cell, with the atoms held. Those are the states that were stable in r²SCAN or might become so, and the hybrid hasn't tested any other charge. The valence-band top is the perfect cell's highest level, moved by r²SCAN's step from its k-point to the true top, and the gap of 5.7 eV is HSE06's by our DFT code.", "As the Fermi level rises through the gap, the defect's charge goes from +1 to −1. (+1/−1) lies 3.43 eV above the valence-band top and 2.31 eV below the conduction-band bottom. It takes more than one electron at once (negative U), and there the charge 0 lies 1.54 eV higher.", "Counting from the valence-band top, the study from r²SCAN's energies, in the same gap, has (+1/−1) at 3.35 eV.", "At a charge of +1, it has 1 O at 1.02 Å, and one O atom has moved 0.9 Å towards it. At a charge of −1, it has 1 B at 1.32 Å.", "HSE06 often makes so wide a gap too narrow, by a few tenths of an eV or, in the widest, by over 2 eV, so levels may lie further from one edge or both than is given, and one just inside the true gap may be missed."]}, "run_times": {"this_property": ["Our DFT code, r²SCAN single point (32 atoms, 3×3×3 k-mesh): 19 s on 4 vCPUs (Intel Xeon).", "Our DFT code, HSE06 single point with band energies (32 atoms, 3×3×3 k-mesh, bands at 1 k-point): 2.6 min on 16 vCPUs (AMD EPYC).", "Our DFT code, r²SCAN single point with band energies (32 atoms, 54 k-points, bands at 4 k-points): 10 s on 16 vCPUs (AMD EPYC).", "Our DFT code, r²SCAN DFPT Γ-point phonons, permittivity and Born charges with their ground state (32 atoms, 3×3×3 k-mesh, further k-points of its own for the field's response): 58 s on 16 vCPUs (AMD EPYC).", "pydefect, finite-size charge corrections, 15 runs: 2 to 3 s each on 4 vCPUs (AMD EPYC), summing to 38 s.", "Its runs, timed or not, include those on the perfect crystal, and the semilocal search for the defect's structures."]}}